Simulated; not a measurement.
{"formula": "C12H16N2O6S2", "space_group": "P2_1/c", "property": "effective masses", "method": {"name": "r²SCAN+rVV10 without spin–orbit coupling or phonons, as the bare bands' conductivity masses, averaged over each edge's carriers at 300 K", "program": "The DFT code and BoltzTraP2 26.3.1"}, "notes": ["A carrier's mass is the harmonic mean over directions.", "The distance to the next band is the least at one k-point, among the states within 0.1 eV of the edge.", "A density-of-states mass gives the effective density of states at 300 K, and can lie under the conductivity mass where a band isn't parabolic.", "Values are capped at 50 mₑ. A heavier mass is only rough, and the interpolation's noise can make it far too light.", "The remaining notes are on the crystal's structure and ground state.", "In a crystal of molecules, the gap in r²SCAN+rVV10 was typically 35 to 45% narrower than by G₀W₀ in our tests."], "caution": "Some of these results are doubtful; see the notes after them.", "values": {"electron_mass_mₑ": 2.7, "electron_masses_by_direction_mₑ": {"along c": 1.3, "along b": 2.8, "normal to the bc plane": "over 50"}, "electron_density_of_states_mass_mₑ": 3.4, "effective_density_of_conduction_states_at_300_K_per_cm3": 1.6e+20, "conduction_bottom_at": "Γ", "distance_to_the_next_conduction_band_eV": 0.16, "hole_mass_mₑ": 7.9, "hole_masses_by_direction_mₑ": {"along c": 5.3, "along b": 5.5, "normal to the bc plane": "over 50"}, "hole_density_of_states_mass_mₑ": 5.9, "effective_density_of_valence_states_at_300_K_per_cm3": 3.6e+20, "valence_top_at": "Γ", "distance_to_the_next_valence_band_eV": 0.02}, "structure": {"cell": {"a": 11.176, "b": 8.09, "c": 8.289, "beta": 98.52}, "sites": [["C", "4e", 0.0025, 0.1229, 0.2816], ["C", "4e", 0.0623, 0.012, 0.0334], ["C", "4e", 0.0914, 0.08, 0.192], ["C", "4e", 0.1201, 0.601, 0.2823], ["C", "4e", 0.1513, 0.5346, 0.4353], ["C", "4e", 0.4533, 0.5486, 0.0381], ["H", "4e", 0.0266, 0.1743, 0.4027], ["H", "4e", 0.1905, 0.6373, 0.2127], ["H", "4e", 0.1851, 0.0983, 0.2433], ["H", "4e", 0.4048, 0.0294, 0.6138], ["H", "4e", 0.3882, 0.607, 0.9444], ["H", "4e", 0.4262, 0.2458, 0.4191], ["H", "4e", 0.4388, 0.1365, 0.2512], ["H", "4e", 0.4488, 0.7639, 0.1701], ["O", "4e", 0.3241, 0.1733, 0.0363], ["O", "4e", 0.3326, 0.5959, 0.663], ["O", "4e", 0.3748, 0.5686, 0.3835], ["N", "4e", 0.486, 0.1814, 0.3575], ["S", "4e", 0.3073, -0.0058, 1.0073]], "relaxed_in": "r²SCAN+rVV10", "starting_structure": "a measured one from the Crystallography Open Database"}, "ground_state": {"method": "r²SCAN+rVV10", "program": "dft", "energy_above_hull_meV_per_atom": 160, "magnetic_order": "none"}, "notes_on_the_results": {"notes": ["Electrons, whose edge lies at Γ: 1.31 mₑ along c, 2.84 along b and 420 normal to the bc plane, with a harmonic mean of 2.68. Their density-of-states mass, with all bands and valleys, is 3.39 mₑ. At the edge's own wavevector, the next band lies 0.35 eV higher. Among the states within 0.1 eV of the edge, that vertical distance falls to about 0.16 eV.", "Holes, whose edge lies at Γ: 5.33 mₑ along c, 5.50 along b and 120 normal to the bc plane, with a harmonic mean of 7.94. Their density-of-states mass, with all bands and valleys, is 5.86 mₑ. At the edge's own wavevector, the next band lies 0.19 eV lower. Among the states within 0.1 eV of the edge, that vertical distance falls to about 0.02 eV."], "on_the_method": {"known_error": "We have no test on crystals of molecules or on bands as narrow as its holes', whose masses depend strongly on the functional, and whose real carriers often hop as small polarons."}}, "run_times": {"this_property": ["r²SCAN+rVV10 single point with band energies, 5 runs (76 atoms, 18 k-points): from 20 s (bands at 26 k-points) to 98 s (bands at 320 k-points) on 16 vCPUs (AMD EPYC), summing to 5.2 min.", "BoltzTraP2, band interpolation and Boltzmann transport (76 atoms, 4 bands, 420 irreducible k-points): 3 s on 4 vCPUs (AMD EPYC).", "Together these used 84 vCPU-minutes."]}}